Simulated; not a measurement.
{"series": "The ions of Hf(MeCp)ₙMe(OMe), in the gas", "what_changes": "the number of MeCp ligands, n", "about": "These values are gathered from the members' own records, and the series may have further members that aren't given here. A pair of members is compared in the methods that have both. The methods disagree on it if two put it in opposite orders, each by more than any stated margin, and it's otherwise too close to tell if one is within that margin. Signs are counted likewise. A percentage is null where the mean size is within the margin. Agreement between methods doesn't show that they're right.", "quantities": [{"quantity": "the vertical ionisation energy, in eV", "methods_and_checks": ["Single points in PySCF, in a triple-zeta basis with diffuse functions (quadruple zeta for CCSD(T)), on ωB97X-D3(BJ) structures, with a shared spin–orbit shift and, unless the value is vertical, zero-point energy. A member may never have been made. The check that follows covers only the members that are marked as within it. On 24 measured vertical ionisation energies of transition metals' compounds (d⁰ and d¹⁰ halides and oxides, metallocenes and two carbonyls), ωB97M-V is off by a mean of 0.22 eV (2.3%), which passes the limit of 5% that was set beforehand, as do its trends."], "members": [{"member": "HfMe(OMe)", "ωB97M-V": 6.61, "PBE0-D3(BJ)": 6.37, "r²SCAN-D4": 6.19, "B2GP-PLYP-D3(BJ)": 6.48, "CCSD(T)": 6.69}, {"member": "Hf(MeCp)Me(OMe)", "ωB97M-V": 5.83, "PBE0-D3(BJ)": 5.87, "r²SCAN-D4": 5.98, "B2GP-PLYP-D3(BJ)": 5.82}, {"member": "Hf(MeCp)2Me(OMe)", "ωB97M-V": 8.03, "PBE0-D3(BJ)": 7.68, "r²SCAN-D4": 7.48, "B2GP-PLYP-D3(BJ)": 7.92}], "agreement": {"margin": 0.05, "all methods": {"on_each_member's_sign": {"agree": 3, "disagree": 0}, "on_each_pair's_order": {"agree": 3, "disagree": 0}}, "PBE0-D3(BJ) against ωB97M-V": {"on_each_member's_sign": {"agree": 3, "disagree": 0}, "on_each_pair's_order": {"agree": 3, "disagree": 0}, "mean_difference": -0.183, "mean_absolute_difference_as_percent_of_the_mean_size": 3.1, "mean_absolute_difference_in_changes_between_members_as_percent_of_their_mean_size": 17.7}, "r²SCAN-D4 against ωB97M-V": {"on_each_member's_sign": {"agree": 3, "disagree": 0}, "on_each_pair's_order": {"agree": 3, "disagree": 0}, "mean_difference": -0.273, "mean_absolute_difference_as_percent_of_the_mean_size": 5.5, "mean_absolute_difference_in_changes_between_members_as_percent_of_their_mean_size": 31.8}, "B2GP-PLYP-D3(BJ) against ωB97M-V": {"on_each_member's_sign": {"agree": 3, "disagree": 0}, "on_each_pair's_order": {"agree": 3, "disagree": 0}, "mean_difference": -0.0833, "mean_absolute_difference_as_percent_of_the_mean_size": 1.2, "mean_absolute_difference_in_changes_between_members_as_percent_of_their_mean_size": 5.5}}}, {"quantity": "the adiabatic ionisation energy, in eV", "methods_and_checks": ["Single points in PySCF, in a triple-zeta basis with diffuse functions (quadruple zeta for CCSD(T)), on ωB97X-D3(BJ) structures, with a shared spin–orbit shift and, unless the value is vertical, zero-point energy. A member may never have been made. Each ion has the lowest form that any start reached. Other isomers weren't searched for, and may lie lower. The check that follows covers only the members that are marked as within it. On 23 measured adiabatic ionisation energies of transition metals' compounds (small oxides, carbonyls, Cp compounds and three monofluorides), ωB97M-V is off by a mean of 0.22 eV (2.9%), which passes the limit of 5% that was set beforehand, as do its trends."], "members": [{"member": "HfMe(OMe)", "ωB97M-V": 6.27, "PBE0-D3(BJ)": 5.99, "r²SCAN-D4": 5.76, "B2GP-PLYP-D3(BJ)": 6.13, "CCSD(T)": 6.37}, {"member": "Hf(MeCp)Me(OMe)", "ωB97M-V": 5.69, "PBE0-D3(BJ)": 5.7, "r²SCAN-D4": 5.77, "B2GP-PLYP-D3(BJ)": 5.68}, {"member": "Hf(MeCp)2Me(OMe)", "ωB97M-V": 7.52, "PBE0-D3(BJ)": 7.37, "r²SCAN-D4": 7.32, "B2GP-PLYP-D3(BJ)": 7.43}], "agreement": {"margin": 0.05, "all methods": {"on_each_member's_sign": {"agree": 3, "disagree": 0}, "on_each_pair's_order": {"agree": 2, "disagree": 0, "too_close_to_tell": 1}}, "PBE0-D3(BJ) against ωB97M-V": {"on_each_member's_sign": {"agree": 3, "disagree": 0}, "on_each_pair's_order": {"agree": 3, "disagree": 0}, "mean_difference": -0.14, "mean_absolute_difference_as_percent_of_the_mean_size": 2.3, "mean_absolute_difference_in_changes_between_members_as_percent_of_their_mean_size": 15.8}, "r²SCAN-D4 against ωB97M-V": {"on_each_member's_sign": {"agree": 3, "disagree": 0}, "on_each_pair's_order": {"agree": 2, "disagree": 0, "too_close_to_tell": 1}, "mean_difference": -0.21, "mean_absolute_difference_as_percent_of_the_mean_size": 4.1, "mean_absolute_difference_in_changes_between_members_as_percent_of_their_mean_size": 32.2}, "B2GP-PLYP-D3(BJ) against ωB97M-V": {"on_each_member's_sign": {"agree": 3, "disagree": 0}, "on_each_pair's_order": {"agree": 3, "disagree": 0}, "mean_difference": -0.08, "mean_absolute_difference_as_percent_of_the_mean_size": 1.2, "mean_absolute_difference_in_changes_between_members_as_percent_of_their_mean_size": 7.1}}}, {"quantity": "the adiabatic electron affinity, in eV", "methods_and_checks": ["Single points in PySCF, in a triple-zeta basis with diffuse functions (quadruple zeta for CCSD(T)), on ωB97X-D3(BJ) structures, with a shared spin–orbit shift and, unless the value is vertical, zero-point energy. A member may never have been made. Each ion has the lowest form that any start reached. Other isomers weren't searched for, and may lie lower. The check that follows covers only the members that are marked as within it. On 36 measured adiabatic electron affinities of transition metals' compounds (mostly oxides and carbonyls, with only two halides), ωB97M-V is off by a mean of 0.20 eV (9.8%), which passes the limit of 12% that was set beforehand, as do its trends."], "members": [{"member": "HfMe(OMe)", "ωB97M-V": 0.23, "PBE0-D3(BJ)": 0.39, "r²SCAN-D4": 0.58, "B2GP-PLYP-D3(BJ)": 0.26, "CCSD(T)": 0.27}, {"member": "Hf(MeCp)Me(OMe)", "note": "Hf(MeCp)Me(OMe)⁻ holds its electron so weakly that more diffuse functions might bind it markedly more.", "ωB97M-V": 0.11, "PBE0-D3(BJ)": 0.13, "r²SCAN-D4": 0.13, "B2GP-PLYP-D3(BJ)": 0.24}, {"member": "Hf(MeCp)2Me(OMe)", "note": "In ωB97M-V the anion lies above the neutral and a free electron, so it's at best metastable. Hf(MeCp)2Me(OMe)⁻ holds its electron so weakly that more diffuse functions might bind it markedly more.", "ωB97M-V": -0.37, "PBE0-D3(BJ)": -0.3, "r²SCAN-D4": -0.23, "B2GP-PLYP-D3(BJ)": -0.39}], "agreement": {"margin": 0.05, "all methods": {"on_each_member's_sign": {"agree": 3, "disagree": 0}, "on_each_pair's_order": {"agree": 2, "disagree": 0, "too_close_to_tell": 1}}, "PBE0-D3(BJ) against ωB97M-V": {"on_each_member's_sign": {"agree": 3, "disagree": 0}, "on_each_pair's_order": {"agree": 3, "disagree": 0}, "mean_difference": 0.0833, "mean_absolute_difference_as_percent_of_the_mean_size": 35.2, "mean_absolute_difference_in_changes_between_members_as_percent_of_their_mean_size": 23.3}, "r²SCAN-D4 against ωB97M-V": {"on_each_member's_sign": {"agree": 3, "disagree": 0}, "on_each_pair's_order": {"agree": 3, "disagree": 0}, "mean_difference": 0.17, "mean_absolute_difference_as_percent_of_the_mean_size": 71.8, "mean_absolute_difference_in_changes_between_members_as_percent_of_their_mean_size": 55.0}, "B2GP-PLYP-D3(BJ) against ωB97M-V": {"on_each_member's_sign": {"agree": 3, "disagree": 0}, "on_each_pair's_order": {"agree": 2, "disagree": 0, "too_close_to_tell": 1}, "mean_difference": 0.0467, "mean_absolute_difference_as_percent_of_the_mean_size": 25.4, "mean_absolute_difference_in_changes_between_members_as_percent_of_their_mean_size": 25.0}}}, {"quantity": "the peak of the total cross section for ionisation by electrons, in Å²", "methods_and_checks": ["The binary-encounter-Bethe (BEB) model, on PySCF's Hartree–Fock orbitals with its threshold moved to DFT's ionisation energy, or on G₀W₀'s levels from ωB97X-D3(BJ). Both have core potentials beyond Ne. On 1 measured peak cross section of a transition metal's compound, BEB on Hartree–Fock's levels is off by 0.30 Å² (2.0%), but that is too few to judge."], "members": [{"member": "HfMe(OMe)", "BEB on Hartree–Fock's levels": 12.8, "BEB on G₀W₀'s levels": 14.4}, {"member": "Hf(MeCp)Me(OMe)", "BEB on Hartree–Fock's levels": 25.5, "BEB on G₀W₀'s levels": 29.1}, {"member": "Hf(MeCp)2Me(OMe)", "BEB on Hartree–Fock's levels": 37.8, "BEB on G₀W₀'s levels": 43.8}], "agreement": {"BEB on G₀W₀'s levels against BEB on Hartree–Fock's levels": {"on_each_member's_sign": {"agree": 3, "disagree": 0}, "on_each_pair's_order": {"agree": 3, "disagree": 0}, "mean_difference": 3.73, "mean_absolute_difference_as_percent_of_the_mean_size": 14.7, "mean_absolute_difference_in_changes_between_members_as_percent_of_their_mean_size": 17.6}}}, {"quantity": "the mean static electronic polarisability, in Å³", "methods_and_checks": ["ωB97M-V without its VV10 term, in PySCF, with all electrons in x2c-TZVPPall and diffuse functions. The polarisability is the electronic part alone, from the dipole in small static fields. The check that follows covers only the members that are marked as within it. On 16 measured polarisabilities (of hydrides, halides, three metallocenes and OsO4), ωB97M-V is off by a mean of 0.31 Å³ (3.6%), which passes the limit of 6% that was set beforehand, as do its trends."], "members": [{"member": "HfMe(OMe)", "ωB97M-V": 16.1}, {"member": "Hf(MeCp)Me(OMe)", "ωB97M-V": 21.2}, {"member": "Hf(MeCp)2Me(OMe)", "ωB97M-V": 28.8}]}]}